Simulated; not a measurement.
{"formula": "Cu3N", "space_group": "Pm-3m", "property": "relaxed structure and ground state", "method": {"name": "r²SCAN0", "program": "dft", "in_general": "The crystal is relaxed with density functional theory in a plane-wave PAW code, using r²SCAN0, a hybrid of r²SCAN with a quarter of exact exchange, with spin. DFT starts from a learned potential's guess (PET-MAD or PET-OMat) where that lies near the starting structure, and from the starting structure too where the guess goes far. A few collinear magnetic orders are tried wherever a moment survives, and the relaxation keeps the starting symmetry unless such an order lowers it. All this is at 0 K, for perfectly ordered crystals, without zero-point energy, spin–orbit coupling, a Hubbard U or long-range dispersion forces. Here r²SCAN relaxes each crystal first and searches its magnetic orders. r²SCAN0 then relaxes it again on a coarser k-mesh, and its energy is corrected to the usual mesh by the change that r²SCAN shows between the two. In HSE06, where we tested it, that leaves an error of about 2 meV per atom in an insulator, and up to 20 in a metal. Where both functionals give a crystal no moments and a gap of over 0.15 eV, and r²SCAN shows that the coarser mesh displaces its structure, that is corrected in the same way."}, "values": {"volume_Å3_per_atom": 13.69, "density_g_per_cm3": 6.21, "formation_energy_eV_per_atom": 0.127, "band_gap_eV": 1.66, "least_direct_gap_eV": 2.46, "magnetic_order": "none"}, "structure": {"cell": {"a": 3.797}, "sites": [["Cu", "3c", 0, 0.5, 0.5], ["N", "1b", 0.5, 0.5, 0.5]], "relaxed_in": "r²SCAN0", "starting_structure": "a measured one from the Crystallography Open Database", "before_relaxation": {"space_group": "Pm-3m", "cell": {"a": 3.814}, "sites": [["Cu", "3c", 0, 0.5, 0.5], ["N", "1b", 0.5, 0.5, 0.5]]}}, "measured": ["Measured at an unlisted temperature: a = 3.814 Å (Zachwieja and Jacobs, Journal of the Less-Common Metals 161, 175, 1990; COD 1536894). The relaxed volume is 1.3% smaller."], "notes_on_the_results": {"notes": ["Relaxed Cu₃N: space group Pm-3m, 4 atoms in the primitive cell, 13.69 Å³ per atom, 6.21 g/cm³", "Neighbours: Cu has 2 N at 1.90 Å (180° apart) and 8 Cu at 2.69 Å. N has 6 Cu at 1.90 Å [NCu₆ octahedron].", "Formation energy: 0.127 eV per atom, from fcc Cu (space group Fm-3m) and N₂ molecules.", "Magnetism: no moments. No lower state with moments came from a search in r²SCAN, or from a start with high spins in r²SCAN0.", "r²SCAN had relaxed the crystal to 13.58 Å³ per atom.", "Band gap (r²SCAN0): 1.66 eV, indirect, from R to M. The least direct gap is 2.46 eV, at a point near k = (0.5, 0.5, 0.25). On this structure r²SCAN's gap is 0.26 eV, and its least direct gap is 0.84 eV. Here k is in the reciprocal axes of the conventional cell."]}, "run_times": {"this_calculation": ["r²SCAN single point, 7 runs (4 atoms): from 4 s (864 k-points) to 6 s (128 k-points) on 4 vCPUs, summing to 34 s.", "r²SCAN relaxation (4 atoms, 500 k-points, 5 steps): 5 s on 4 vCPUs (AMD EPYC).", "r²SCAN0 single point, 3 runs (4 atoms): from 5 s (128 k-points) to 7 s (128 k-points, spin-polarised) on 16 vCPUs, summing to 17 s.", "r²SCAN0 single point, 2 runs (4 atoms, 128 k-points): 11 s (spin-polarised) and 12 s on 16 vCPUs.", "PBEsol+U single point (4 atoms, 54 k-points, spin-polarised): 3 s on 4 vCPUs (AMD EPYC).", "r²SCAN0 relaxation (4 atoms, 128 k-points, 5 steps): 8 s on 16 vCPUs (AMD EPYC).", "r²SCAN single point with band energies, 2 runs (4 atoms, 500 k-points): 4 s (bands at 85 k-points) and 4 s (bands at 13 k-points) on 4 vCPUs (AMD EPYC).", "Together these used 16 vCPU-minutes."]}}